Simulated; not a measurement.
{"formula": "Y2AuGe3", "space_group": "Fmmm", "property": "Mössbauer parameters", "of": {"nucleus": "197Au"}, "method": {"name": "r²SCAN", "program": "dft", "known_error": "Those of linear gold(I) were 11 to 38% too small, and those of square-planar gold(III) up to 1.9 mm/s off, most of all where the measured one is near zero."}, "notes": ["Spin–orbit coupling is left out, which can move the gradients at and beside Au. In our tests it moved some heavy elements' by next to nothing, and Bi's in Bi₂Se₃ by over half.", "The line was fitted to shifts from −1.47 to +2.45 mm/s, so one outside that range may be further off."], "values": {"sites": {"Au": {"isomer_shift_mm_per_s": null, "quadrupole_splitting_mm_per_s": 0.19, "Vzz_1e21_V_per_m2": 1.74, "asymmetry": 0.15, "Vzz_axis": "along a"}}}, "structure": {"cell": {"a": 8.178, "b": 8.43, "c": 14.698}, "sites": [["Y", "8f", 0.25, 0.25, 0.25], ["Y", "8g", 0.2444, 0, 0], ["Au", "8i", 0, 0, 0.3325], ["Ge", "8i", 0, 0, 0.1651], ["Ge", "16m", 0, 0.2496, 0.4175]], "relaxed_in": "r²SCAN", "starting_structure": "a guess, made by putting other elements into a known structure and scaling its cell"}, "ground_state": {"method": "r²SCAN", "program": "dft", "energy_above_hull_meV_per_atom": 67, "magnetic_order": "none"}, "notes_on_the_results": {"notes": ["The parameters are for atoms at rest. Velocities are for the γ ray of 77.3 keV. The splitting has the sign of eQVzz, for the ground level's tabulated quadrupole moment Q of +547 mb (Stone, IAEA, INDC(NDS)-0833, 2021).", "At Au the isomer shift comes out as +3.53 mm/s.", "At Au, a coarser mesh of k-points changes the quadrupole splitting by 0.02 mm/s.", "By Löwdin's projections in the DFT code, Au's d orbitals hold 9.55 electrons, and dxy + dx²−y² − (dxz + dyz)/2 − dz² is −0.09, with z along the axis of Vzz. These counts move charge from anions to cations, so they compare only between sites with like neighbours, and to about 0.03 electron. A positive imbalance makes Vzz more positive, but uneven p orbitals, which aren't counted, often outweigh it.", "The isomer shift is against a source in Pt, from the density at the nucleus by a straight line that is fitted to the measured shifts of 12 sites. It misses those by nearly a fifth of their range, so the shift isn't given as a value."]}, "run_times": {"this_property": ["r²SCAN single point with electric field gradients (12 atoms, 864 k-points): 4.2 min on 4 vCPUs (Intel Xeon).", "r²SCAN single point with electric field gradients on a coarser k-mesh as a check (12 atoms, 360 k-points): 60 s on 4 vCPUs (Intel Xeon).", "r²SCAN single point (12 atoms, 360 k-points): 12 s on 16 vCPUs (AMD EPYC).", "Together these used 24 vCPU-minutes."]}}